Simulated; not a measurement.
{"formula": "V2RhPd5", "space_group": "Pbam", "property": "magnetic ground state among collinear orders", "method": {"name": "r²SCAN", "program": "dft", "known_error": "On metals of V to Ni other than oxides and halides in our tests, it told rightly whether a magnet has a net moment or is an antiferromagnet in 82 of 96, made strong magnets' net moments 14% too large on average, and gave moments to 13 of 22 that have no magnetic order. Its competing phases and elements may have used any of our builds. Put on one zero, their energies agreed within 0.13 meV per atom in nine of ten, but about one magnetic run in fifty ended in another state."}, "notes": ["The moments are spins alone, and a site's is that within a sphere whose radius is about 0.4 of its atom's shortest bond.", "Plain r²SCAN's moments in the antiferromagnetic metals that we tested were about right where the measured ones are large, but 1 to 2 μB too high where those are about 2 μB or less. Plain r²SCAN also gives moments, small or large, to many metals that have no magnetic order."], "caution": "Some of these results are doubtful; see the notes after them.", "values": {"magnetic_order": "antiferromagnetic", "kind_of_order_is_decided_in_this_method": true, "net_moment_μB_per_formula_unit": 0.0, "site_moments_μB": {"V": [1.62, -1.62]}, "list_of_orders": [{"order": "the ground state's order (spins opposed in all of the V–V pairs at 3.65 Å, all at 3.82 Å, all at 3.96 Å and none at 5.50 Å)", "energy_meV_per_magnetic_atom": -18.0}, {"order": "Rh opposed to V (spins opposed in all of the Rh–V pairs at 2.64 Å, none of the V–V pairs at 3.65 Å, none at 3.82 Å, none at 3.96 Å and none at 5.50 Å) (0.7 μB on Rh)", "energy_meV_per_magnetic_atom": 0}, {"order": "spins opposed in all of the V–V pairs at 3.65 Å, all at 3.82 Å, 1/3 at 3.96 Å and 3/5 at 5.50 Å", "energy_meV_per_magnetic_atom": 5.4}]}, "structure": {"cell": {"a": 5.487, "b": 10.973, "c": 3.821}, "sites": [["V", "4g", 0.2309, 0.1197, 0], ["Rh", "2b", 0, 0, 0.5], ["Pd", "2d", 0, 0.5, 0.5], ["Pd", "4g", 0.2425, 0.3744, 0], ["Pd", "4h", 0.0078, 0.7508, 0.5]], "relaxed_in": "r²SCAN", "starting_structure": "a calculated one from the Alexandria database"}, "ground_state": {"method": "r²SCAN", "program": "dft", "energy_above_hull_meV_per_atom": 31}, "notes_on_the_results": {"notes": ["By their coarse meshes of k-points, the list's energies can be several meV off.", "Spins are opposed in all of the V–V pairs at 3.65 Å and in all at 3.82 Å.", "This is the lowest state found from 25 collinear starts. The list's distances and energies, per V, are from rougher runs with fewer k-points, on the structure relaxed from parallel spins. With the full k-points, and relaxed only where that promised a gain, this state lies 20 meV per V below the state that parallel spins led to. Relaxing this order promised next to no gain, so its structure is the one to which the parallel start relaxed. Some spins of a parallel start turned over by themselves, so there is no relaxed parallel state to compare with. The list leaves out further states, from +6.6 up."]}}